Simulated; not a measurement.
{"material": "Ta₂C on GaN(10-10)", "family": "contacts to nitride semiconductors", "design": {"semiconductor": "GaN", "face": "(10-10)", "contact": "Ta2C"}, "name": "Ta₂C on GaN(10-10)", "semiconductor": "GaN", "semiconductor_face": "(10-10)", "contact": "Ta2C", "contact_structure": "relaxed from COD 8101059", "contact_space_group": "P-3m1", "spin": "none, so any magnetic order is left out", "terminating_element": null, "segregated_element": null, "method": "Periodic cells of alternating semiconductor and contact, each with two interfaces and its own orientation of the contact, which takes the strain. The learned potential PET-MAD chose each cell's endings and arrangement. Our DFT code then relaxed all but the semiconductor's middle in r²SCAN (PAW, 480 eV). A barrier joins r²SCAN's Fermi level to the bulk's HSE06 band edges through the electrostatic potential in that middle, with spin–orbit coupling in the valence edge. It and the interface energy are means of the cell's two interfaces. The interface energy is against the bulk semiconductor and the strained contact, whose strain energy is the learned potential's, at the chemical potentials given, which are in the middle of any range that is left free, and against the pure element for any added atoms. That with no reservoir has each cell at the potentials that favour it least, of those that the two crystals allow. A relaxation has settled once its forces are under 0.12 eV/Å and the next step promises under 0.03 eV, or once they are under 0.35 eV/Å and two steps have gained under 0.03 eV.", "check_against_measurements": {"summary": "This method failed its comparison with measurements on such contacts. Against published electron barriers of 13 contacts on GaN and AlN, it was 1.16 eV off (root mean square), though studies of n-type and p-type layers differ by more than that among themselves. Within one study, the difference between two contacts was 1.00 eV off, which is worse than the 0.42 eV of predicting none. AlGaN₂, BN, most compounds and interface energies are unchecked. That comparison came before the search was made to favour stoichiometric faces, and a rerun of most of its cases was still worse than predicting none. The calculated gaps of GaN and AlN are 3.15 and 5.61 eV, against a measured 3.43 (Liu et al., MRS Proceedings) and 6.02 (Physical Review B 82, 075208, 2010). So these values are this method's, and aren't known to be a real contact's.", "properties": {}}, "notes": ["every interface is clean and at 0 K; the search lets the outer 3 to 4 Å of each crystal mix, which for a reactive metal can take up most or all of the contact, as that may be only 11 Å thick", "the search is short and can miss the lowest arrangement, and the barriers have no image lowering or band bending", "the k-mesh is shifted to leave out the zone's centre, so states at a band's very edge aren't sampled; a negative barrier means that the Fermi level lies in the band, and its size is rough", "VASP supplied the band edges' small steps from the k-mesh to the true extrema, and the spin–orbit shift", "in choosing the cells, any more or less N than a stoichiometric face has was priced at whichever end of the semiconductor's range of chemical potentials favours it least"], "caution": "Some of these results are doubtful; see the notes after them.", "electron_barrier_eV": 0.59, "hole_barrier_eV": 2.57, "hse06_band_gap_eV": 3.15, "interface_energy_J_per_m2": 1.09, "interface_energy_with_no_reservoir_J_per_m2": 1.59, "values_are": "means over the cells", "cells_without_a_result": 0, "barrier_standard_error_eV": 0.36, "barrier_standard_error_is": "from these cells' scatter", "chemical_potentials_against_the_elements_eV": {"Ga": -0.65, "N": -0.65, "Ta": -0.55, "C": -1.1}, "cells": [{"contact_face": "(0001)", "contact_strains_percent": [2.5, -3.6], "area_angstrom2": 33.1, "formula": "C12Ga28N28Ta24", "electron_barrier_eV": 0.22, "hole_barrier_eV": 2.93, "interface_energy_J_per_m2": 1.58, "rough_electron_barriers_at_the_semiconductors_upper_and_lower_faces_from_the_field_in_its_middle_eV": [0.13, 0.31], "k_mesh": [6, 6, 1], "largest_force_eV_per_angstrom": 0.087, "relaxation_settled": true, "thickest_mixed_layer_angstrom": 0.0, "contact_atoms": 36, "contact_atoms_over_3.6_angstrom_from_the_semiconductors": 22, "structure_from_the_learned_potential": {"lattice_angstrom": [[3.188, 5.194, 0.0], [-3.188, 5.194, 0.0], [-0.001, -1.05, 34.256]], "species": ["Ta", "Ta", "Ta", "Ta", "C", "C", "C", "C", "Ta", "Ta", "Ta", "Ta", "N", "N", "Ga", "Ga", "Ga", "Ga", "N", "N", "N", "N", "Ga", "Ga", "Ga", "N", "Ga", "N", "Ga", "N", "Ga", "N", "Ga", "N", "Ga", "N", "Ga", "N", "Ga", "N", "Ga", "N", "Ga", "N", "Ga", "N", "Ga", "N", "Ga", "N", "Ga", "N", "Ga", "N", "Ga", "N", "Ga", "Ga", "N", "N", "N", "N", "Ga", "Ga", "Ga", "Ga", "N", "N", "Ta", "Ta", "Ta", "Ta", "C", "C", "C", "C", "Ta", "Ta", "Ta", "Ta", "Ta", "Ta", "Ta", "Ta", "C", "C", "C", "C", "Ta", "Ta", "Ta", "Ta"], "cartesian_positions_angstrom": [[-0.004, 2.555, -13.447], [-0.004, 7.749, -13.447], [1.59, 5.14, -13.439], [-1.599, 5.14, -13.439], [-0.004, 0.831, -12.216], [-0.004, 6.025, -12.216], [1.59, 3.393, -12.154], [-1.599, 3.393, -12.154], [-0.006, 4.327, -10.952], [-0.006, 9.521, -10.952], [-1.6, 6.793, -10.872], [1.589, 6.793, -10.872], [-0.004, 5.832, -9.399], [-0.004, 0.638, -9.399], [-0.002, 2.596, -8.987], [-0.002, 7.79, -8.987], [-0.001, 5.211, -7.463], [-0.001, 10.405, -7.463], [0.001, 3.254, -7.246], [0.001, 8.447, -7.246], [-1.595, 5.831, -6.511], [1.593, 5.831, -6.511], [-1.594, 7.778, -6.372], [1.595, 7.778, -6.372], [1.594, 5.199, -4.611], [1.594, 3.245, -4.58], [-1.594, 5.199, -4.611], [-1.594, 3.245, -4.58], [0.0, 2.599, -3.682], [0.0, 0.642, -3.682], [0.0, 7.792, -3.682], [0.0, 5.836, -3.682], [0.0, 0.002, -1.841], [0.0, 8.433, -1.841], [0.0, 5.196, -1.841], [0.0, 3.239, -1.841], [1.594, 2.599, -0.92], [-1.594, 5.836, -0.92], [-1.594, 2.599, -0.92], [1.594, 5.836, -0.92], [-1.594, 5.196, 0.92], [-1.594, 3.239, 0.92], [1.594, 5.196, 0.92], [1.594, 3.239, 0.92], [0.0, 7.792, 1.841], [0.0, 5.836, 1.841], [0.0, 2.599, 1.841], [0.0, 0.642, 1.841], [0.0, 5.196, 3.682], [0.0, 3.239, 3.682], [0.0, 0.002, 3.682], [0.0, 8.433, 3.682], [-1.594, 2.604, 4.611], [1.594, 5.844, 4.579], [1.595, 2.604, 4.611], [-1.594, 5.844, 4.579], [-1.593, 5.187, 6.368], [1.595, 5.187, 6.368], [1.595, 3.241, 6.521], [-1.593, 3.241, 6.521], [0.001, 0.666, 7.241], [0.001, 5.86, 7.241], [0.002, 7.818, 7.469], [0.002, 2.624, 7.469], [-0.009, 5.214, 8.975], [-0.009, 10.408, 8.976], [0.001, 8.434, 9.426], [0.001, 3.24, 9.427], [1.584, 4.177, 10.871], [-1.604, 4.177, 10.871], [-0.008, 6.88, 10.963], [-0.009, 1.686, 10.963], [-1.602, 7.658, 12.177], [-0.009, 10.249, 12.175], [-0.009, 5.055, 12.175], [1.586, 7.658, 12.177], [-1.602, 5.895, 13.387], [1.586, 5.895, 13.387], [-0.009, 8.522, 13.434], [-0.009, 3.328, 13.434], [1.586, 4.153, 15.857], [-0.008, 6.748, 15.853], [-0.008, 1.554, 15.853], [-1.602, 4.153, 15.857], [-0.009, 5.008, 17.121], [-1.603, 7.605, 17.118], [1.585, 7.605, 17.118], [-0.009, 10.202, 17.121], [1.586, 5.865, 18.384], [-0.009, 8.462, 18.385], [-0.009, 3.268, 18.385], [-1.603, 5.865, 18.384]]}, "structure_relaxed_in_r2scan": {"lattice_angstrom": [[3.188, 5.194, 0.0], [-3.188, 5.194, 0.0], [-0.002, -1.134, 34.266]], "species": ["Ta", "Ta", "Ta", "Ta", "C", "C", "C", "C", "Ta", "Ta", "Ta", "Ta", "N", "N", "Ga", "Ga", "Ga", "Ga", "N", "N", "N", "N", "Ga", "Ga", "Ga", "N", "Ga", "N", "Ga", "N", "Ga", "N", "Ga", "N", "Ga", "N", "Ga", "N", "Ga", "N", "Ga", "N", "Ga", "N", "Ga", "N", "Ga", "N", "Ga", "N", "Ga", "N", "Ga", "N", "Ga", "N", "Ga", "Ga", "N", "N", "N", "N", "Ga", "Ga", "Ga", "Ga", "N", "N", "Ta", "Ta", "Ta", "Ta", "C", "C", "C", "C", "Ta", "Ta", "Ta", "Ta", "Ta", "Ta", "Ta", "Ta", "C", "C", "C", "C", "Ta", "Ta", "Ta", "Ta"], "cartesian_positions_angstrom": [[-0.002, 2.572, -13.455], [-0.002, 7.766, -13.455], [1.592, 5.162, -13.448], [-1.596, 5.162, -13.448], [-0.002, 0.844, -12.222], [-0.002, 6.038, -12.222], [1.592, 3.398, -12.171], [-1.596, 3.398, -12.171], [-0.002, 4.307, -10.975], [-0.002, 9.501, -10.975], [-1.596, 6.779, -10.868], [1.592, 6.779, -10.868], [-0.002, 5.799, -9.377], [-0.002, 0.605, -9.377], [-0.002, 2.585, -8.991], [-0.002, 7.779, -8.991], [-0.001, 5.214, -7.467], [-0.001, 10.408, -7.467], [-0.001, 3.264, -7.232], [-0.001, 8.458, -7.232], [-1.595, 5.841, -6.496], [1.593, 5.841, -6.496], [-1.595, 7.789, -6.374], [1.593, 7.789, -6.374], [1.594, 5.201, -4.625], [1.594, 3.247, -4.566], [-1.594, 5.201, -4.625], [-1.594, 3.247, -4.566], [0.0, 2.599, -3.682], [0.0, 0.642, -3.682], [0.0, 7.792, -3.682], [0.0, 5.836, -3.682], [0.0, 0.002, -1.841], [0.0, 8.433, -1.841], [0.0, 5.196, -1.841], [0.0, 3.239, -1.841], [1.594, 2.599, -0.92], [-1.594, 5.836, -0.92], [-1.594, 2.599, -0.92], [1.594, 5.836, -0.92], [-1.594, 5.196, 0.92], [-1.594, 3.239, 0.92], [1.594, 5.196, 0.92], [1.594, 3.239, 0.92], [0.0, 7.792, 1.841], [0.0, 5.836, 1.841], [0.0, 2.599, 1.841], [0.0, 0.642, 1.841], [0.0, 5.196, 3.682], [0.0, 3.239, 3.682], [0.0, 0.002, 3.682], [0.0, 8.433, 3.682], [-1.594, 2.608, 4.628], [1.594, 5.849, 4.561], [1.594, 2.608, 4.628], [-1.594, 5.849, 4.561], [-1.595, 5.206, 6.369], [1.593, 5.206, 6.369], [1.593, 3.258, 6.509], [-1.595, 3.258, 6.509], [-0.001, 0.686, 7.215], [-0.001, 5.88, 7.215], [-0.001, 7.828, 7.481], [-0.001, 2.634, 7.481], [-0.003, 5.226, 8.982], [-0.003, 10.42, 8.982], [-0.003, 8.423, 9.421], [-0.003, 3.229, 9.421], [1.59, 4.171, 10.862], [-1.598, 4.171, 10.862], [-0.004, 6.86, 10.965], [-0.004, 1.666, 10.965], [-1.598, 7.649, 12.18], [-0.004, 10.25, 12.17], [-0.004, 5.056, 12.17], [1.59, 7.649, 12.18], [-1.598, 5.893, 13.396], [1.59, 5.893, 13.396], [-0.004, 8.506, 13.407], [-0.004, 3.313, 13.407], [1.59, 4.117, 15.86], [-0.005, 6.721, 15.865], [-0.005, 1.527, 15.865], [-1.599, 4.117, 15.86], [-0.005, 4.97, 17.115], [-1.599, 7.568, 17.119], [1.59, 7.568, 17.119], [-0.005, 10.164, 17.115], [1.59, 5.82, 18.366], [-0.005, 8.419, 18.374], [-0.005, 3.225, 18.374], [-1.599, 5.82, 18.366]]}}, {"contact_face": "(10-10)", "contact_strains_percent": [5.1, 2.5], "area_angstrom2": 33.1, "formula": "C8Ga32N35Ta20", "electron_barrier_eV": 0.95, "hole_barrier_eV": 2.2, "interface_energy_J_per_m2": 0.59, "rough_electron_barriers_at_the_semiconductors_upper_and_lower_faces_from_the_field_in_its_middle_eV": [0.73, 1.17], "k_mesh": [6, 6, 1], "largest_force_eV_per_angstrom": 0.077, "relaxation_settled": true, "thickest_mixed_layer_angstrom": 0.7, "contact_atoms": 28, "contact_atoms_over_3.6_angstrom_from_the_semiconductors": 14, "structure_from_the_learned_potential": {"lattice_angstrom": [[3.188, 5.194, 0.0], [-3.188, 5.194, 0.0], [1.577, -0.115, 35.651]], "species": ["Ta", "Ta", "C", "C", "Ta", "Ta", "N", "Ta", "Ta", "Ga", "Ga", "N", "N", "N", "N", "Ga", "Ga", "Ga", "Ga", "N", "N", "N", "N", "Ga", "Ga", "Ga", "N", "Ga", "N", "Ga", "N", "Ga", "N", "Ga", "N", "Ga", "N", "Ga", "N", "Ga", "N", "Ga", "N", "Ga", "N", "Ga", "N", "Ga", "N", "Ga", "N", "Ga", "N", "Ga", "N", "Ga", "N", "Ga", "Ga", "N", "N", "Ga", "N", "Ga", "N", "Ga", "Ga", "N", "N", "Ga", "N", "N", "Ga", "N", "Ta", "Ta", "N", "Ta", "Ta", "C", "C", "Ta", "Ta", "Ta", "Ta", "C", "C", "Ta", "Ta", "Ta", "Ta", "C", "C", "Ta", "Ta"], "cartesian_positions_angstrom": [[0.004, 8.271, -14.687], [0.003, 3.134, -14.591], [1.573, 4.411, -13.758], [-1.566, 4.411, -13.757], [0.001, 0.396, -12.928], [0.004, 5.8, -12.89], [0.004, 2.368, -12.486], [1.764, 3.046, -12.028], [-1.758, 3.043, -12.028], [1.582, 5.294, -10.226], [-1.582, 5.294, -10.226], [-1.596, 3.254, -10.037], [1.594, 3.253, -10.036], [-0.001, 0.658, -9.242], [-0.0, 5.833, -9.194], [-0.0, 2.597, -9.148], [-0.0, 7.778, -9.144], [-0.0, 10.388, -7.374], [0.0, 5.182, -7.349], [-0.0, 8.432, -7.341], [-0.001, 3.23, -7.335], [-1.598, 5.829, -6.449], [1.597, 5.829, -6.448], [1.593, 7.785, -6.42], [-1.593, 7.785, -6.42], [1.596, 5.195, -4.594], [1.594, 3.24, -4.597], [-1.595, 5.195, -4.594], [-1.595, 3.24, -4.597], [0.0, 2.599, -3.682], [0.0, 0.642, -3.682], [0.0, 7.792, -3.682], [0.0, 5.836, -3.682], [0.0, 0.002, -1.841], [0.0, 8.433, -1.841], [0.0, 5.196, -1.841], [0.0, 3.239, -1.841], [1.594, 2.599, -0.92], [-1.594, 5.836, -0.92], [-1.594, 2.599, -0.92], [1.594, 5.836, -0.92], [-1.594, 5.196, 0.92], [-1.594, 3.239, 0.92], [1.594, 5.196, 0.92], [1.594, 3.239, 0.92], [0.0, 7.792, 1.841], [0.0, 5.836, 1.841], [0.0, 2.599, 1.841], [0.0, 0.642, 1.841], [0.0, 5.196, 3.682], [0.0, 3.239, 3.682], [0.0, 0.002, 3.682], [0.0, 8.433, 3.682], [-1.594, 2.601, 4.59], [1.594, 5.84, 4.605], [1.595, 2.598, 4.581], [-1.595, 5.835, 4.608], [-1.592, 5.189, 6.435], [1.595, 5.2, 6.432], [1.595, 3.245, 6.421], [-1.596, 3.234, 6.448], [0.018, 2.6, 7.332], [0.001, 5.839, 7.367], [-0.019, 7.793, 7.337], [0.002, 0.642, 7.369], [-0.0, 5.206, 9.189], [0.008, 10.392, 9.188], [0.031, 3.254, 9.173], [-0.043, 8.435, 9.19], [1.594, 7.835, 10.001], [-1.59, 5.851, 10.127], [1.602, 5.853, 10.135], [1.573, 2.694, 10.252], [-1.542, 3.356, 11.752], [-1.671, 5.475, 12.141], [1.705, 5.549, 12.167], [0.005, 6.36, 12.68], [-0.026, 2.989, 13.117], [0.034, 8.334, 13.146], [1.572, 4.301, 13.963], [-1.585, 4.352, 14.068], [-0.006, 5.612, 14.79], [-0.014, 0.443, 14.863], [1.584, 3.041, 15.752], [-1.604, 3.03, 15.763], [-0.013, 9.524, 16.63], [-0.01, 4.321, 16.625], [-1.603, 5.611, 17.493], [1.573, 5.613, 17.493], [-0.004, 3.012, 18.38], [-0.022, 8.203, 18.375], [1.581, 4.311, 19.247], [-1.607, 4.3, 19.237], [-0.01, 0.385, 20.126], [-0.018, 5.58, 20.128]]}, "structure_relaxed_in_r2scan": {"lattice_angstrom": [[3.188, 5.194, 0.0], [-3.188, 5.194, 0.0], [1.593, -0.071, 35.66]], "species": ["Ta", "Ta", "C", "C", "Ta", "Ta", "N", "Ta", "Ta", "Ga", "Ga", "N", "N", "N", "N", "Ga", "Ga", "Ga", "Ga", "N", "N", "N", "N", "Ga", "Ga", "Ga", "N", "Ga", "N", "Ga", "N", "Ga", "N", "Ga", "N", "Ga", "N", "Ga", "N", "Ga", "N", "Ga", "N", "Ga", "N", "Ga", "N", "Ga", "N", "Ga", "N", "Ga", "N", "Ga", "N", "Ga", "N", "Ga", "Ga", "N", "N", "Ga", "N", "Ga", "N", "Ga", "Ga", "N", "N", "Ga", "N", "N", "Ga", "N", "Ta", "Ta", "N", "Ta", "Ta", "C", "C", "Ta", "Ta", "Ta", "Ta", "C", "C", "Ta", "Ta", "Ta", "Ta", "C", "C", "Ta", "Ta"], "cartesian_positions_angstrom": [[-0.007, 8.293, -14.689], [-0.002, 3.163, -14.578], [1.575, 4.419, -13.747], [-1.583, 4.416, -13.747], [-0.005, 0.392, -12.892], [0.001, 5.811, -12.869], [-0.0, 2.381, -12.516], [1.754, 3.023, -12.006], [-1.754, 3.024, -12.008], [1.58, 5.312, -10.264], [-1.574, 5.31, -10.266], [-1.6, 3.282, -10.014], [1.601, 3.281, -10.014], [0.003, 0.679, -9.241], [0.003, 5.842, -9.193], [0.0, 2.619, -9.147], [0.001, 7.786, -9.142], [0.001, 10.396, -7.396], [0.001, 5.192, -7.368], [0.0, 8.442, -7.321], [0.001, 3.241, -7.319], [-1.597, 5.837, -6.448], [1.599, 5.837, -6.448], [1.593, 7.791, -6.421], [-1.592, 7.791, -6.421], [1.596, 5.197, -4.607], [1.594, 3.242, -4.586], [-1.596, 5.197, -4.607], [-1.594, 3.242, -4.586], [0.0, 2.599, -3.682], [0.0, 0.642, -3.682], [0.0, 7.792, -3.682], [0.0, 5.836, -3.682], [0.0, 0.002, -1.841], [0.0, 8.433, -1.841], [0.0, 5.196, -1.841], [0.0, 3.239, -1.841], [1.594, 2.599, -0.92], [-1.594, 5.836, -0.92], [-1.594, 2.599, -0.92], [1.594, 5.836, -0.92], [-1.594, 5.196, 0.92], [-1.594, 3.239, 0.92], [1.594, 5.196, 0.92], [1.594, 3.239, 0.92], [0.0, 7.792, 1.841], [0.0, 5.836, 1.841], [0.0, 2.599, 1.841], [0.0, 0.642, 1.841], [0.0, 5.196, 3.682], [0.0, 3.239, 3.682], [0.0, 0.002, 3.682], [0.0, 8.433, 3.682], [-1.595, 2.599, 4.603], [1.595, 5.838, 4.597], [1.595, 2.592, 4.586], [-1.593, 5.829, 4.603], [-1.59, 5.176, 6.441], [1.598, 5.191, 6.429], [1.595, 3.236, 6.414], [-1.595, 3.222, 6.455], [0.028, 2.583, 7.345], [0.006, 5.824, 7.354], [-0.03, 7.778, 7.353], [0.004, 0.628, 7.353], [0.03, 5.176, 9.189], [0.001, 10.367, 9.189], [0.05, 3.232, 9.174], [-0.068, 8.419, 9.19], [1.59, 7.817, 9.945], [-1.574, 5.791, 10.096], [1.614, 5.858, 10.105], [1.557, 2.66, 10.34], [-1.583, 3.149, 11.766], [-1.61, 5.303, 12.086], [1.708, 5.794, 12.191], [-0.091, 6.386, 12.759], [-0.003, 3.028, 13.166], [-0.03, 8.371, 13.153], [1.564, 4.42, 13.949], [-1.614, 4.356, 14.063], [-0.039, 5.673, 14.781], [-0.018, 0.497, 14.885], [1.579, 3.104, 15.758], [-1.612, 3.076, 15.785], [-0.02, 9.591, 16.638], [-0.016, 4.373, 16.628], [-1.598, 5.669, 17.496], [1.564, 5.681, 17.501], [0.0, 3.066, 18.398], [-0.025, 8.281, 18.389], [1.58, 4.387, 19.271], [-1.603, 4.368, 19.251], [-0.004, 0.458, 20.133], [-0.017, 5.646, 20.14]]}}], "notes_on_the_results": {"notes": ["in cell 2 the two interfaces together hold much more N than the semiconductor's formula gives, as the search could add and remove atoms; a real contact with less N to draw on could have another barrier", "at electron barriers under 0.29 eV the Fermi level is inside r²SCAN's own conduction band, whose electrons may hold the barrier up", "the search could add or remove atoms at the chemical potentials given, as if from a reservoir, and the interface energy includes what that gained; had the two crystals been their only source, with pure elements left over, the same cells would give 1.59 J/m², or less if those elements reacted in turn"]}, "run_times": ["structure search with the learned potential PET-MAD, 2 runs (92 to 95 atoms): 342 to 387 s each on 16 vCPUs (Intel Xeon).", "r²SCAN relaxation in our DFT code, 2 runs (92 to 95 atoms): 212 to 334 s each on 16 vCPUs (Intel Xeon).", "r²SCAN single point in our DFT code (92 atoms): 586 s on 16 vCPUs (Intel Xeon).", "r²SCAN single point in our DFT code (95 atoms): 96 s on 16 vCPUs (AMD EPYC)."]}